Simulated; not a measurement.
{"compound": "Co2(CO)8", "formula": "C8Co2O8", "g_per_mol": 341.9, "ligands_with_charges_guessed_from_their_bond_lengths": {"CO": "[C-]#[O+], bound 6 by 1 C, 2 by 1 C to 2 metal atoms"}, "crystal": "The start is a measured structure (Leung and Coppens, 1983, Acta Crystallographica B (39,1983-) 39 535; COD 2106876). As it's used here, it's in P2_1/m and is made of molecules, with 4 C8Co2O8 in a primitive cell.", "method": "Plane-wave PAW DFT in VASP 6.6.1, at 520 eV, without spin–orbit coupling. rev-vdW-DF2 relaxed the crystal, with its cell and in its starting symmetry unless a mode at Γ proved clearly unstable, and the free molecule. r²SCAN-D4, r²SCAN+rVV10 and, in all but the dearest crystals, PBE0-D4 are single points on those structures. The compound is taken to stay this crystal and to evaporate whole: melting, other crystal forms, the loss of a ligand and decomposition weren't calculated, so a value doesn't show that it can be sublimed. Each molecule is in a cube that keeps it over 9 Å from its images, with a dipole correction. The crystal's k-mesh is 3×2×1 for its energies, in a primitive cell of 6.4×11.1×15.4 Å. PBE0's exact exchange is cut off at 7 Å in both phases. No other size of molecule was tried in the vapour. Every method shares rev-vdW-DF2's harmonic vibrations. The crystal has no thermal expansion or disorder, which overstates the entropy of sublimation and the pressure. The gas is ideal, with one conformer and any mirror image. Above its melting point the real pressure is the liquid's, which is lower. The vibrations come from finite differences, of 0.015 Å in the gas and 0.015 Å in the crystal, in a cell of 144 atoms at one k-point, with Phonopy and no dipole–dipole correction. Imaginary modes count as real, and none as under 8 cm⁻¹.", "known_errors": ["In a check against measurements, rev-vdW-DF2 met our marks for enthalpies and temperatures, but missed our mark for changes between like compounds. They're mostly halides, carbonyls, cyclopentadienyls and β-diketonates, with no amide or alkoxide. Some vibrations, single points and gases' shapes were redone after its first scores.", "On 69 measured crystals the enthalpy's mean error was 13% in rev-vdW-DF2, 13% in r²SCAN-D4, 19% in r²SCAN+rVV10 and 11% in PBE0-D4, with biases of +8%, +3%, +17% and +3%. Part of that is the measurements', as two of one compound differ by 13% on average, in the 39 that have several. In rev-vdW-DF2 the change between 92 like pairs was off by 14 kJ/mol (81% of its mean size), with the right sign in 40 of the 53 changes of 10 kJ/mol or more.", "On 29, the kelvins at which a measured pressure is reached were off by 8%, 12%, 8% and 12%, in that order of methods, and the pressures by a mean 1.0, 1.6, 1.0 and 1.7 powers of ten. For the 16 metal-organics, hypothetical packings included, log10 of the calculated pressure over the measured one averaged +1.2, +1.9, +0.1 and +2.4, and 9 M(acac)3's entropies of sublimation were 12 to 20% too high, which r²SCAN+rVV10's high enthalpies offset.", "Hypothetical packings were off by 24% in 25 enthalpies and 15% in 6 temperatures, in rev-vdW-DF2. The worst temperature, ZrBr4's, was off by -44%.", "A second DFT program, our DFT code, repeated 44 early crystals' static energies on the same structures. It differed by a mean 1.5% in r²SCAN+rVV10, but was always lower in rev-vdW-DF2: by 4 to 7% for compounds with carbon, and by up to 18% for halides.", "In small crystals, 680 eV (six tested) or finer grids (five) moved the static energies by 0.6% at most. Another 3 Å on the least vacuum and the mesh's least repeat (eleven) moved them by up to 0.3%, or 2% in SbI3. A larger cell for the vibrations moved six crystals' entropies by up to 1.6%, and their lowest optical modes by up to 7%, but in 39 whose first cell had forces of over 0.04 eV/Å it moved the entropy by up to 6%, and in 17 of those a low mode by 10 to 58%. ", "For a random 30 early molecules of over 35 atoms, a longer search of the gas's shapes, from another seed, gained at most 0.6 kJ/mol (0.3% of the static energy). "], "spin": {"net_unpaired_electrons": "0", "about": "No other spin of the crystal's own molecule was calculated. The monomer's spin was chosen separately."}, "sublimation": [{"change": "Co2(CO)8, crystal → Co2(CO)8, gas", "static_energy_kJ_per_mol": {"rev-vdW-DF2": 86.0, "r²SCAN-D4": 90.4, "r²SCAN+rVV10": 103.0, "PBE0-D4": 88.7, "range": "17.0 kJ/mol, 18% of their mean size"}, "enthalpy_at_298_K_kJ_per_mol": {"rev-vdW-DF2": 81.1, "r²SCAN-D4": 85.5, "r²SCAN+rVV10": 98.1, "PBE0-D4": 83.8, "range": "17.0 kJ/mol, 20% of their mean size"}, "entropy_at_298_K_and_1_bar_J_per_mol_K": 236, "zero_point_change_kJ_per_mol": -4.0}, {"change": "1/2 Co2(CO)8, crystal → CoC4O4 (the monomer), gas", "static_energy_kJ_per_mol": {"rev-vdW-DF2": 135.1, "r²SCAN-D4": 130.3, "r²SCAN+rVV10": 140.4, "PBE0-D4": 109.0, "range": "31.4 kJ/mol, 24% of their mean size"}, "enthalpy_at_298_K_kJ_per_mol": {"rev-vdW-DF2": 128.1, "r²SCAN-D4": 123.2, "r²SCAN+rVV10": 133.3, "PBE0-D4": 102.0, "range": "31.3 kJ/mol, 26% of their mean size"}, "entropy_at_298_K_and_1_bar_J_per_mol_K": 230, "zero_point_change_kJ_per_mol": -8.2}], "vapour_pressure_over_the_crystal": {"°C": [-50, 0, 25, 50], "log10_Pa": {"r²SCAN-D4": [-2.7, 1.0, 2.3, 3.5], "r²SCAN+rVV10": [-5.7, -1.4, 0.1, 1.5], "PBE0-D4": [-2.3, 1.3, 2.6, 3.8]}, "K_at_which_it_is_133_Pa_(1_Torr)": {"rev-vdW-DF2": 279, "r²SCAN-D4": 294, "r²SCAN+rVV10": 337, "PBE0-D4": 288, "range": "58 K, 19% of their mean size"}, "share_of_the_molecules_there": {"Co2(CO)8": {"rev-vdW-DF2": 1.0, "r²SCAN-D4": 1.0, "r²SCAN+rVV10": 1.0, "PBE0-D4": 1.0}, "CoC4O4 (the monomer)": {"rev-vdW-DF2": 8.6e-10, "r²SCAN-D4": 1.1e-07, "r²SCAN+rVV10": 1.8e-06, "PBE0-D4": 0.00027}}}, "parts_of_the_first_static_energy_kJ_per_mol": {"parting_the_rigid_molecules_in_rev-vdW-DF2": 89.4, "their_relaxing_in_the_gas_in_rev-vdW-DF2": -3.3, "the_D4_term_of_r²SCAN-D4": 51.6, "the_D4_term_of_PBE0-D4": 91.6}, "in_rev-vdW-DF2": {"mean_bonds_Å": {"measured": {"Co–C": 1.868, "Co to Co (bridged, and perhaps no bond)": 2.514}, "relaxed_crystal": {"Co–C": 1.853, "Co to Co (bridged, and perhaps no bond)": 2.545}, "gas": {"Co–C": 1.855, "Co to Co (bridged, and perhaps no bond)": 2.518}}, "crystal": {"density_g_per_cm3": 2.077, "short_contacts_between_molecules_Å": {"O···C": 2.97, "O···O": 2.97, "C···C": 3.75, "Co···O": 3.69}, "lowest_optical_modes_at_Γ_cm-1": "20 22 26 29 32 32 40 40 43 45 48 50", "space_group": "P2_1/m", "hall_symbol": "-P 2yb", "cell_Å_and_degrees": [6.407, 15.428, 11.066, 90.0, 90.648, 90.0], "fractional_sites": "Co 0.7557 0.6676 0.4178; Co 0.2442 0.6675 0.9478; O 0.5393 0.5602 0.2355; O 0.1529 0.5704 0.4279; O 0.6261 0.6139 0.6622; O 0.9880 0.7500 0.2222; O 0.3462 0.7500 0.4426; O 0.1233 0.6007 0.7068; O 0.0261 0.5624 0.1294; O 0.6493 0.5764 0.9467; O 0.8372 0.7500 0.9082; O 0.4786 0.7500 0.1454; C 0.6221 0.6043 0.3056; C 0.0031 0.6120 0.4260; C 0.6801 0.6340 0.5670; C 0.8831 0.7500 0.3092; C 0.5288 0.7500 0.4287; C 0.1714 0.6275 0.8006; C 0.1096 0.6057 0.0598; C 0.4948 0.6148 0.9443; C 0.0185 0.7500 0.9287; C 0.3714 0.7500 0.0579"}, "gas": {"Co2(CO)8": {"search": "The learned potential OrbMol-v2 relaxed 32 shaken starts, with any groups turned, and no other isomer tried. DFT relaxed the shape that it has in the crystal's start, and the potential's lowest. They ended within 0.3 kJ/mol.", "ligand_atoms_at_bonding_distance": "Co has 5 C (×2)", "dipole_D": 1.11, "symmetry_within_0.3_Å": {"symmetry_number": 2}, "lowest_modes_cm-1": "27 33 37 63 66 73 73 83 84 92 93 104", "structure_Å": "Co -1.235 -0.169 0.177; Co 1.235 0.160 -0.185; O -2.972 1.352 2.005; O -2.669 -0.200 -2.409; O -1.835 -3.012 0.722; O 2.964 2.145 1.137; O 1.841 0.402 -3.068; O 2.674 -2.410 0.063; O -0.461 2.444 -0.921; O 0.457 -0.655 2.529; C -2.264 0.775 1.298; C -2.097 -0.190 -1.406; C -1.589 -1.906 0.504; C 2.260 1.379 0.637; C 1.592 0.302 -1.945; C 2.100 -1.413 -0.036; C -0.255 1.363 -0.500; C 0.253 -0.352 1.409"}, "CoC4O4 (the monomer)": {"search": "The learned potential OrbMol-v2 relaxed 40 shaken starts, with its groups turned and its ligands swung about the metal. DFT relaxed the shape that it has in the crystal's start, and the potential's lowest. They ended within 0.3 kJ/mol.", "net_unpaired_electrons": 1, "ligand_atoms_at_bonding_distance": "Co has 4 C", "dipole_D": 0.0, "symmetry_within_0.3_Å": {"symmetry_number": 4}, "lowest_modes_cm-1": "43 52 52 52 72 302 302 312 383 383 401 409", "structure_Å": "Co 0.000 0.000 0.000; O -1.653 1.130 -2.167; O -2.051 -0.861 1.939; O 1.871 1.495 1.724; O 1.833 -1.764 -1.495; C -1.017 0.659 -1.323; C -1.255 -0.494 1.183; C 1.145 0.882 1.063; C 1.127 -1.047 -0.923"}}}, "run_times": ["r²SCAN single point on a molecule, to choose its spin, in VASP, 4 runs (9 to 18 atoms): 70 to 390 s each on 16 vCPUs (AMD EPYC).", "rev-vdW-DF2 relaxation of a crystal and its cell in VASP (72 atoms): 3,413 s on 16 vCPUs (AMD EPYC).", "rev-vdW-DF2 force constants of a crystal by finite differences in VASP, 4 runs (144 atoms): 5,445 to 7,362 s each on 16 vCPUs (AMD EPYC).", "phonons and free energies from the force constants, in Phonopy (72 atoms): 2 s on 4 vCPUs (AMD EPYC).", "single points on a crystal, up to r²SCAN+rVV10, in VASP (72 atoms): 1,190 s on 16 vCPUs (AMD EPYC).", "single points on a crystal, up to PBE0, in VASP (72 atoms): 4,658 s on 32 vCPUs (Intel Xeon).", "rev-vdW-DF2 single point on a molecule in its crystal's shape, in VASP, 2 runs (18 atoms): 108 to 112 s each on 16 vCPUs (AMD EPYC).", "a search of a molecule's shapes, with the learned potential OrbMol-v2, 3 runs (9 to 18 atoms): 27 to 49 s each on 8 vCPUs (AMD EPYC).", "rev-vdW-DF2 relaxation of a molecule in VASP, 4 runs (9 to 18 atoms): 295 to 1,245 s each on 16 vCPUs (AMD EPYC).", "rev-vdW-DF2 force constants of a molecule by finite differences in VASP, 2 runs (9 to 18 atoms): 707 to 1,694 s each on 16 vCPUs (AMD EPYC, Intel Xeon).", "single points on a molecule, up to r²SCAN+rVV10, in VASP, 2 runs (9 to 18 atoms): 300 to 515 s each on 16 vCPUs (AMD EPYC).", "single points on a molecule, up to PBE0, in VASP, 2 runs (9 to 18 atoms): 134 to 299 s each on 16 vCPUs (AMD EPYC)."]}